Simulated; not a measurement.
{"formula": "V2O5", "space_group": "Pmmn", "property": "Seebeck coefficient against doping and temperature", "of": {"carriers": "electrons"}, "method": {"name": "Boltzmann equation at a constant relaxation time, on HSE06's bands with spin–orbit coupling, as our own script fitted them to its levels and r²SCAN's", "program": "The DFT code and BoltzTraP2 26.3.1", "known_error": "In our only tests with gaps over 1 eV in r²SCAN, on three oxides and TiCoSb, whose gaps reach 2.2 eV, it fell short of all 14 measured coefficients, typically by a third. Our checks add no k-points between the lines that a note describes, so a value can occasionally be off by several times what they show, above all where many bands cross near an edge, as in a supercell."}, "notes": ["Each mass is that of one parabolic band with as many electrons and the same conductivity or Seebeck coefficient.", "The values without an axis are for grains of all orientations side by side.", "While one sign of carrier conducts, the coefficient depends on how the relaxation time changes with energy, and not on its length. The second set of values has scattering in proportion to the density of states, which in doped crystals missed measurements by more, nearly always falling short, and sometimes had the wrong sign.", "Doping only moves the Fermi level in the static crystal's bands, which is crude at 10²¹ per cm³. Phonon drag and polarons are left out, and whether the crystal can be so doped or so heated isn't calculated.", "The remaining notes are on the crystal's structure and ground state.", "A real form can lie above another if it is made at high pressure or temperature. DFT can also misrank two forms, as r²SCAN puts rutile above anatase, and hcp Co above bcc.", "In our tests on thirteen oxides of pentavalent V, the gap in r²SCAN was from 13% narrower than the measured one to 30% wider, and more often wider."], "caution": "Some of these results are doubtful; see the notes after them.", "values": {"net_doping_per_cm3": [1e+18, 1e+19, 1e+20, 1e+21], "seebeck_coefficient_microvolt_per_K": {"300 K": [-646, -448, -254, -95], "600 K": [-735, -537, -340, -155], "900 K": [-781, -583, -385, -192]}, "seebeck_coefficient_with_scattering_by_density_of_states_microvolt_per_K": {"300 K": [-592, -394, -202, -49], "600 K": [-677, -479, -282, -102], "900 K": [-728, -529, -332, -143]}, "seebeck_coefficient_by_axis_microvolt_per_K": {"a": {"300 K": [-652, -454, -261, -103], "600 K": [-745, -547, -350, -164], "900 K": [-788, -590, -392, -198]}, "b": {"300 K": [null, null, null, null], "600 K": [null, null, null, null], "900 K": [null, null, null, null]}, "c": {"300 K": [-640, -442, -249, -84], "600 K": [-713, -514, -316, -122], "900 K": [-742, -544, -345, -145]}}, "conductivity_over_relaxation_time_1e18_per_ohm_m_s": {"300 K": [0.0095, 0.095, 0.94, 8.4], "600 K": [0.0081, 0.081, 0.8, 7.2], "900 K": [0.0067, 0.067, 0.66, 6.1]}, "conductivity_over_relaxation_time_by_axis_1e18_per_ohm_m_s": {"a": {"300 K": [0.017, 0.17, 1.7, 16], "600 K": [0.015, 0.15, 1.5, 14], "900 K": [0.013, 0.13, 1.3, 12]}, "b": {"300 K": [null, null, null, null], "600 K": [null, null, null, null], "900 K": [null, null, null, null]}, "c": {"300 K": [0.0054, 0.054, 0.53, 4.5], "600 K": [0.0042, 0.042, 0.41, 3.4], "900 K": [0.003, 0.03, 0.29, 2.5]}}, "fermi_level_above_the_conduction_band_bottom_eV": {"300 K": [-0.13, -0.07, 0.0, 0.1], "600 K": [-0.32, -0.2, -0.08, 0.07], "900 K": [-0.53, -0.35, -0.17, 0.02]}, "conductivity_mass_in_electron_masses": {"300 K": [3.0, 3.0, 3.0, 3.4], "600 K": [3.5, 3.5, 3.5, 3.9], "900 K": [4.2, 4.2, 4.3, 4.7]}, "seebeck_mass_in_electron_masses": {"300 K": [3.3, 3.3, 3.3, 3.4], "600 K": [3.3, 3.3, 3.3, 3.2], "900 K": [3.1, 3.1, 3.1, 3.0]}, "highest_power_factor_over_relaxation_time_1e10_W_per_m_K2_s": {"300 K": 8.2, "600 K": 17, "900 K": 22}, "doping_at_that_power_factor_per_cm3": {"300 K": 5e+20, "600 K": 9e+20, "900 K": 1e+21}, "seebeck_coefficient_at_that_power_factor_microvolt_per_K": {"300 K": -138, "600 K": -167, "900 K": -192}, "gap_of_these_bands_eV": 3.26}, "structure": {"origin_choice": 2, "cell": {"a": 3.535, "b": 11.564, "c": 4.222}, "sites": [["V", "4e", 0.25, 0.1018, 0.1118], ["O", "2a", 0.25, 0.25, 0.0064], ["O", "4e", 0.25, 0.1032, 0.4852], ["O", "4e", 0.25, 0.5687, 0.9962]], "relaxed_in": "r²SCAN+rVV10", "starting_structure": "a calculated one from the Materials Project"}, "ground_state": {"method": "r²SCAN+rVV10", "program": "dft", "energy_above_hull_meV_per_atom": 13, "magnetic_order": "none"}, "notes_on_the_results": {"notes": ["The bands are r²SCAN's, corrected by a fit to HSE06's own levels at 42 k-points. Near the edges the fit misses a point that is left out of it by about 5 meV, on average.", "The bands have a gap of 3.26 eV, against a gap of 2.06 eV in r²SCAN with spin–orbit coupling.", "Within 0.3 eV of their bottom, the conduction bands have minima at Γ (one valley) and at the zone-boundary point k = (0, 0.5, 0) (one valley, 0.06 eV higher). Here k is in the reciprocal axes of the conventional cell. Valleys with a barrier of under 15 meV between them count as one. Where two bands cross, the interpolation can make the crossing look like a valley.", "The sums count the calculated bands' states within 1.2 eV of the band edges, with BoltzTraP2's limit on the Fermi function's argument (fd._FD_XMAX) set to 60. For the second set, our script finds the mean squared velocity at each energy in bins of 0.005 meV, on up to eight randomly shifted k-meshes.", "BoltzTraP2 interpolated the bands from 540 k-points that symmetry leaves distinct, and misses further points near the edges by about 1 meV. The crystal's lattice planes lie up to 11.6 Å apart, so each k-point near a band edge was put on a line of 16 across the zone, at right angles to those planes. As a check, the sums were repeated with lines of half as many, and with a Fourier series that is smoother from one line to the next, each time with other random shifts. That changes the given tables of Seebeck coefficients and conductivities by 2% or less, with a coefficient's size taken as at least 86 μV/K and at most 500. Any that it changes by over 5%, or doesn't give, is null, as is an axis's coefficient wherever its conductivity is. So is any mass or power factor that rests on one, or itself changes by over 10%, or whose best doping isn't settled.", "The highest power factor is sought among the dopings of 10¹⁷ to 10²¹ per cm³ that give the coefficient the carriers' own sign, and leave the Fermi level within 0.5 eV of the gap. At 900 K it is still rising at one of those limits.", "The remaining notes are on the crystal's structure and ground state.", "The crystal's relaxation began in space group Pnma with 28 atoms in the primitive cell, and ended within 0.03 Å of the higher symmetry of space group Pmmn.", "The crystal lies 13 meV per atom above another structure of this formula, one from our own calculations in space group P4/n."]}, "run_times": {"this_property": ["r²SCAN single point, 2 runs (14 atoms): 6 s (48 k-points) and 12 s (224 k-points) on 4 vCPUs (AMD EPYC).", "r²SCAN single point with band energies (14 atoms, 48 k-points, bands at 97 k-points): 7 s on 16 vCPUs (AMD EPYC).", "r²SCAN single point with band energies, 2 runs (14 atoms, 48 k-points): 8 s (bands at 8 k-points) and 9 s (bands at 31 k-points) on 4 vCPUs (AMD EPYC).", "r²SCAN+SOC single point with band energies, 5 runs (14 atoms, 48 k-points): from 8 s (bands at 12 k-points) to 21 s (bands at 68 k-points) on 16 vCPUs (AMD EPYC), summing to 73 s.", "Gaussian-process model of a hybrid's correction to the bands, 3 runs: 1 to 2 s each on 4 vCPUs (AMD EPYC), summing to 4 s.", "HSE06+SOC single point with band energies, 2 runs (14 atoms, 30 k-points, light settings): 62 s (bands at 12 k-points) and 79 s (bands at 18 k-points) on 16 vCPUs (AMD EPYC).", "r²SCAN+SOC single point with band energies, 4 runs (14 atoms, 48 k-points): from 21 s (bands at 106 k-points) to 51 s (bands at 107 k-points) on 16 vCPUs (Intel Xeon), summing to 1.9 min.", "BoltzTraP2, band interpolation and Boltzmann transport, 3 runs (14 atoms, 10 bands): from 18 s (300 irreducible k-points) to 24 s (540 irreducible k-points) on 4 vCPUs (AMD EPYC), summing to 62 s.", "BoltzTraP2, band interpolation and search for valleys (14 atoms, 10 bands, 119 irreducible k-points): 2 s on 4 vCPUs (AMD EPYC).", "Together these used 97 vCPU-minutes."]}}